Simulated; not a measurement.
{"formula": "Sr2Pt3GeSi4", "space_group": "P-4m2", "property": "relaxed structure and formation energy", "method": {"name": "r²SCAN", "program": "dft", "known_error": "On alloys and other crystals with few anions or none in our tests, it missed measured formation enthalpies by 0.05 eV per atom and volumes by 1.5% on average. Its competing phases and elements may have used any of our builds. Put on one zero, their energies agreed within 0.13 meV per atom in nine of ten, but about one magnetic run in fifty ended in another state."}, "notes": ["A learned potential took the relaxation's first steps, and DFT finished it. No distortion of lower symmetry was looked for, except any that an order of spins or orbitals brings, so the crystal may be unstable against one.", "The values with spin–orbit coupling rest on a further run, with no atom moved. All the others leave it out.", "The hull is built from a list of measured and predicted phases of these elements, in the same method. Most of those were relaxed by a learned potential and then loosely by DFT, which in a few left the potential's cell as it was.", "In our tests the cohesive energies of 22 transition metals missed by 0.4 eV per atom on average, and a compound carries its elements' errors in proportion.", "The states at the Fermi level are averaged over about 0.1 eV.", "A label such as Pt1 counts that element's sites, in the structure's order.", "The formation energy is relative to fcc Sr (ferromagnetic in r²SCAN, unlike the real metal; the moments lower that metal by about 8 meV per Sr atom), fcc Pt, diamond Ge and diamond Si.", "Our list of phases has no other structure of this formula, so none was compared."], "structure": {"cell": {"a": 4.322, "c": 9.971}, "sites": [["Sr", "2g", 0, 0.5, 0.253], ["Pt", "1a", 0, 0, 0], ["Pt", "2g", 0, 0.5, 0.6185], ["Ge", "1b", 0.5, 0.5, 0], ["Si", "1c", 0.5, 0.5, 0.5], ["Si", "1d", 0, 0, 0.5], ["Si", "2g", 0, 0.5, 0.8637]], "relaxed_in": "r²SCAN", "before_relaxation": {"source": "a calculated one from the Alexandria database", "space_group": "P-4m2", "cell": {"a": 4.35, "c": 10.03}, "sites": [["Sr", "2g", 0, 0.5, 0.2525], ["Pt", "1a", 0, 0, 0], ["Pt", "2g", 0, 0.5, 0.6184], ["Ge", "1b", 0.5, 0.5, 0], ["Si", "1c", 0.5, 0.5, 0.5], ["Si", "1d", 0, 0, 0.5], ["Si", "2g", 0, 0.5, 0.8643]]}}, "values": {"formation_energy_eV_per_atom": -0.807, "energy_above_hull_meV_per_atom": 40, "cohesive_energy_eV_per_atom": 5.13, "band_gap_eV": 0.0, "states_at_fermi_level_per_eV_per_atom": 0.38, "unenhanced_sommerfeld_coefficient_mJ_per_K2_per_mol_of_atoms": 0.9, "density_g_per_cm3": 8.43, "volume_Å3_per_atom": 18.63, "magnetic_order": "none", "formation_energy_with_spin_orbit_eV_per_atom": -0.798, "band_gap_with_spin_orbit_eV": 0.0, "states_at_fermi_level_with_spin_orbit_per_eV_per_atom": 0.37, "dimensions_of_bonding": 3, "is_polar": false, "nearest_neighbours_Å": {"Pt–Si": 2.44, "Ge–Si": 2.55, "Sr–Si": 3.27}, "neighbours": {"Sr": "8 Si (4 at 3.27 and 4 at 3.28 Å), 6 Pt (4 at 3.31 and 2 at 3.32 Å) and 2 Ge at 3.32 Å [1 more Si at 3.88 Å]", "Pt1": "4 Si at 2.55 Å, 4 Ge at 3.06 Å and 4 Sr at 3.32 Å", "Pt2": "5 Si (1 at 2.44 and 4 at 2.46 Å) and 4 Sr at 3.31 Å", "Ge": "4 Si at 2.55 Å, 4 Pt at 3.06 Å and 4 Sr at 3.32 Å", "Si1 and Si2": "4 Pt at 2.46 Å, 4 Si at 3.06 Å and 4 Sr at 3.28 Å", "Si3": "3 Pt (1 at 2.44 and 2 at 2.55 Å), 2 Ge at 2.55 Å and 4 Sr at 3.27 Å [1 more Sr at 3.88 Å]"}, "shortest_distances_of_other_pairs_Å": {"Pt–Pt": 3.86}, "lowest_mixture_of_other_formulas": [{"formula": "SrPt2Si2", "space_group": "C2/c", "share_of_atoms": 0.5, "formation_energy_eV_per_atom": -1.004, "structure_is_from": "our own calculations"}, {"formula": "SrPtGeSi", "space_group": "Cmcm", "share_of_atoms": 0.4, "formation_energy_eV_per_atom": -0.864, "structure_is_by_analogy": true}, {"formula": "Si", "share_of_atoms": 0.1}], "energy_above_that_mixture_meV_per_atom": 40}, "notes_on_the_results": {"notes": ["No lower state came from starting with parallel or opposed spins."]}, "run_times": {"relaxation_and_ground_state": ["The learned potential PET-MAD, first guess at the structure, which DFT may not use (10 atoms): 14 s on 4 vCPUs (Intel Xeon).", "r²SCAN single point, 9 runs (10 atoms): from 13 s (192 k-points, light settings) to 33 s (192 k-points, spin-polarised, light settings) on 4 vCPUs (AMD EPYC), summing to 2.9 min.", "r²SCAN single point, 3 runs (20 atoms, spin-polarised, light settings): from 11 s (98 k-points) to 13 s (96 k-points) on 16 vCPUs (AMD EPYC), summing to 35 s.", "r²SCAN relaxation (10 atoms, 196 k-points, 4 steps): 20 s on 4 vCPUs (AMD EPYC).", "r²SCAN relaxation (10 atoms, 486 k-points, 5 steps): 14 s on 16 vCPUs (AMD EPYC).", "r²SCAN single point with band energies (10 atoms, 256 k-points, bands at 126 k-points): 13 s on 16 vCPUs (AMD EPYC).", "r²SCAN single point with density of states (10 atoms, 147 k-points, 1,176-point k-mesh for the density of states): 21 s on 4 vCPUs (AMD EPYC).", "r²SCAN+SOC single point with density of states (10 atoms, 147 k-points, 1,176-point k-mesh for the density of states): 34 s on 16 vCPUs (AMD EPYC).", "Together these used 41 vCPU-minutes."]}}